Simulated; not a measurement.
{"formula": "CsPaMoO6", "space_group": "Imma", "property": "orbital make-up of the electronic states", "method": {"name": "r²SCAN, with Löwdin's projections of the states", "program": "our DFT code", "known_error": "In our tests on 61 crystals, our DFT code and VASP agreed within 0.05 eV on a centre and 1 point on a share nine times in ten, but another choice of orbitals often changes a share by 10 to 60% of itself, and typically moves a centre by 0.1 eV, or by 0.3 for an early metal's d and 0.7 for a metal's p."}, "notes": ["Our DFT code projects the states on free atoms' orbitals, made orthogonal by Löwdin's method, and our own script averages over energy, so counts and shares are approximate.", "A shell's centre is the mean energy of the middle 80% of its filled states, over all its element's atoms, and its marks are the means around their 10% and 90% points. Its count includes its share of the bonds, so a formally empty shell has one too.", "What a shell has below the lowest energy that is counted, as in the 2s bands of N, O and F, is left out, so its count can be short.", "Energies are from the valence-band top, and states are counted down to −12 eV, or −17 for Cs 5p. A shell may have gaps between its marks, so its centre is a mean and needn't be a level. Weight in a distant band can pull a mark far out, and the centre too.", "In reality the 5f states of Pa are much changed by spin–orbit coupling and by correlation, which are left out, so their figures are only a rough guide.", "The shares of the highest filled and the lowest empty state are means over any states that are degenerate with them. Those within 0.3 eV can differ, since a flatter band nearby can outweigh that state.", "The rest of the states lies in shells that aren't named, such as most elements' outer s, or in no orbital, as between the atoms. Most metals' empty p shells aren't projected on, so their neighbours' counts and shares take in part of that weight.", "The empty d shell of Cs isn't projected on, so the other atoms' shares take in part of that weight.", "The d shell of Pa is wide enough to take in part of the neighbours' states, so its weight in the filled states can be too high.", "These states are calculated without spin–orbit coupling, which would split Cs 5p.", "The remaining notes are on the crystal's structure and ground state.", "Few compounds of Pa have been made, so a missing competing phase is likelier than usual.", "Where empty 5f levels set the gap, that in r²SCAN can be far narrower than a hybrid functional's, and we haven't tested it against measurement.", "With spin–orbit coupling a gap in r²SCAN is usually too narrow, so it needn't be nearer the real one than the gap without."], "structure": {"cell": {"a": 7.445, "b": 7.907, "c": 10.846}, "sites": [["Cs", "4e", 0, 0.25, 0.6118], ["Pa", "4a", 0, 0, 0], ["Mo", "4c", 0.25, 0.25, 0.25], ["O", "4e", 0, 0.25, 0.292], ["O", "4e", 0, 0.25, 0.9229], ["O", "16j", 0.2076, 0.0791, 0.1299]], "relaxed_in": "r²SCAN", "starting_structure": "a calculated one from the Alexandria database"}, "values": {"filled_shells": {"Cs 5p": {"electrons_per_atom": 5.9, "centre_eV": -6.78, "lower_mark_eV": -6.9, "upper_mark_eV": -6.5}, "Pa 6d": {"electrons_per_atom": 1.6, "centre_eV": -3.0, "lower_mark_eV": -5.1, "upper_mark_eV": -1.4}, "Pa 5f": {"electrons_per_atom": 1.5, "centre_eV": -1.77, "lower_mark_eV": -3.5, "upper_mark_eV": -0.6}, "Mo 4d": {"electrons_per_atom": 3.3, "centre_eV": -4.28, "lower_mark_eV": -5.6, "upper_mark_eV": -2.6}, "O 2p": {"electrons_per_atom": 4.7, "centre_eV": -2.16, "lower_mark_eV": -4.6, "upper_mark_eV": -0.5}}, "shares_within_0.3_eV_of_the_valence_band_top_percent": {"O 2p": 90, "Pa 5f": 4, "the rest": 5}, "shares_within_0.3_eV_of_the_conduction_band_bottom_percent": {"Mo 4d": 60, "O 2p": 20, "Pa 5f": 16, "Pa 6d": 1, "the rest": 3}, "shares_of_the_highest_filled_state_percent": {"O 2p": 93, "Pa 5f": 2, "the rest": 5}, "shares_of_the_lowest_empty_state_percent": {"Mo 4d": 61, "Pa 5f": 20, "O 2p": 17, "the rest": 2}}, "ground_state": {"method": "r²SCAN", "program": "our DFT code", "energy_above_hull_meV_per_atom": 78, "magnetic_order": "none"}, "notes_on_the_results": {"notes": ["The highest energy at which Cs 5p holds most of the states is −6.60 eV, with no empty range between that and the next filled states."]}, "run_times": {"this_property": ["Our DFT code, r²SCAN single point with density of states (18 atoms, 5×5×5 k-mesh, 10×10×10 k-mesh for the density of states): 20 s on 16 vCPUs (AMD EPYC)."]}}